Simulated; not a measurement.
{"series": "Ions by the loss of NH2 from MCp(NH2)2, in the gas", "what_changes": "the central atom, M", "about": "These values are gathered from the members' own records, and the series may have further members that aren't given here. A pair of members is compared in the methods that have both. The methods disagree on it if two put it in opposite orders, each by more than any stated margin, and it's otherwise too close to tell if one is within that margin. Signs are counted likewise. A percentage is null where the mean size is within the margin. Agreement between methods doesn't show that they're right.", "quantities": [{"quantity": "the threshold at 0 K of dissociative attachment, with the electron on what is lost, in eV", "methods_and_checks": ["A threshold is the least energy that an electron has to bring for the parts at rest, with no barrier or resonance calculated, and a negative one means that the step gives out energy. Single points in PySCF, in a triple-zeta basis with diffuse functions (quadruple zeta for CCSD(T)), on ωB97X-D3(BJ) structures, with a shared spin–orbit shift and, unless the value is vertical, zero-point energy. A member may never have been made. Each ion has the lowest form that any start reached. Other isomers weren't searched for, and may lie lower. Thresholds of attachment aren't checked against measurements."], "members": [{"member": "e⁻ + TiCp(NH2)2 → TiCp(NH2) + NH2⁻", "ωB97M-V": 3.19, "PBE0-D3(BJ)": 3.23, "r²SCAN-D4": 3.29, "B2GP-PLYP-D3(BJ)": 3.25, "CCSD(T)": 3.3}, {"member": "e⁻ + ZrCp(NH2)2 → ZrCp(NH2) + NH2⁻", "ωB97M-V": 3.73, "PBE0-D3(BJ)": 3.66, "r²SCAN-D4": 3.61, "B2GP-PLYP-D3(BJ)": 3.72, "CCSD(T)": 3.67}, {"member": "e⁻ + HfCp(NH2)2 → HfCp(NH2) + NH2⁻", "note": "In ωB97M-V, HfCp(NH2) is a mixture of spins (⟨S²⟩ is 0.29, against 0.00 for a pure singlet), and no energy is corrected for that.", "ωB97M-V": 3.67, "PBE0-D3(BJ)": 3.85, "r²SCAN-D4": 3.91, "B2GP-PLYP-D3(BJ)": 3.82, "CCSD(T)": 3.66}, {"member": "e⁻ + MoCp(NH2)2 → MoCp(NH2) + NH2⁻", "note": "The doublet of MoCp(NH2)2 lies too close to its quartet to be sure of its spin. ", "ωB97M-V": 2.51, "PBE0-D3(BJ)": 2.59, "r²SCAN-D4": 2.61, "B2GP-PLYP-D3(BJ)": 2.45, "CCSD(T)": 2.42}], "agreement": {"margin": 0.05, "all methods": {"on_each_member's_sign": {"agree": 4, "disagree": 0}, "on_each_pair's_order": {"agree": 5, "disagree": 1}}, "PBE0-D3(BJ) against ωB97M-V": {"on_each_member's_sign": {"agree": 4, "disagree": 0}, "on_each_pair's_order": {"agree": 5, "disagree": 1}, "mean_difference": 0.0575, "mean_absolute_difference_as_percent_of_the_mean_size": 2.8, "mean_absolute_difference_in_changes_between_members_as_percent_of_their_mean_size": 19.1}, "r²SCAN-D4 against ωB97M-V": {"on_each_member's_sign": {"agree": 4, "disagree": 0}, "on_each_pair's_order": {"agree": 5, "disagree": 1}, "mean_difference": 0.08, "mean_absolute_difference_as_percent_of_the_mean_size": 4.3, "mean_absolute_difference_in_changes_between_members_as_percent_of_their_mean_size": 26.1}, "B2GP-PLYP-D3(BJ) against ωB97M-V": {"on_each_member's_sign": {"agree": 4, "disagree": 0}, "on_each_pair's_order": {"agree": 5, "disagree": 1}, "mean_difference": 0.035, "mean_absolute_difference_as_percent_of_the_mean_size": 2.1, "mean_absolute_difference_in_changes_between_members_as_percent_of_their_mean_size": 16.9}, "CCSD(T) against ωB97M-V": {"on_each_member's_sign": {"agree": 4, "disagree": 0}, "on_each_pair's_order": {"agree": 5, "disagree": 0, "too_close_to_tell": 1}, "mean_difference": -0.0125, "mean_absolute_difference_as_percent_of_the_mean_size": 2.1, "mean_absolute_difference_in_changes_between_members_as_percent_of_their_mean_size": 15.7}}}, {"quantity": "the threshold at 0 K of dissociative ionisation, in eV", "methods_and_checks": ["A threshold is the least energy that an electron has to bring for the parts at rest, with no barrier or resonance calculated, and a negative one means that the step gives out energy. Single points in PySCF, in a triple-zeta basis with diffuse functions (quadruple zeta for CCSD(T)), on ωB97X-D3(BJ) structures, with a shared spin–orbit shift and, unless the value is vertical, zero-point energy. A member may never have been made. Each ion has the lowest form that any start reached. Other isomers weren't searched for, and may lie lower. The check that follows covers only the members that are marked as within it. On 16 measured thresholds of dissociative ionisation (of halomethanes, three hydrides and three carbonyls), ωB97M-V is off by a mean of 0.25 eV (2.1%), which passes the limit of 3% that was set beforehand, as do its trends."], "members": [{"member": "e⁻ + TiCp(NH2)2 → TiCp(NH2)⁺ + NH2 + 2 e⁻", "ωB97M-V": 9.86, "PBE0-D3(BJ)": 9.75, "r²SCAN-D4": 9.81, "B2GP-PLYP-D3(BJ)": 9.88, "CCSD(T)": 10.06}, {"member": "e⁻ + ZrCp(NH2)2 → ZrCp(NH2)⁺ + NH2 + 2 e⁻", "ωB97M-V": 10.01, "PBE0-D3(BJ)": 9.91, "r²SCAN-D4": 9.96, "B2GP-PLYP-D3(BJ)": 10.09, "CCSD(T)": 10.19}, {"member": "e⁻ + HfCp(NH2)2 → HfCp(NH2)⁺ + NH2 + 2 e⁻", "ωB97M-V": 10.36, "PBE0-D3(BJ)": 10.23, "r²SCAN-D4": 10.28, "B2GP-PLYP-D3(BJ)": 10.36, "CCSD(T)": 10.4}, {"member": "e⁻ + MoCp(NH2)2 → MoCp(NH2)⁺ + NH2 + 2 e⁻", "note": "The doublet of MoCp(NH2)2 lies too close to its quartet to be sure of its spin. ", "ωB97M-V": 9.19, "PBE0-D3(BJ)": 9.04, "r²SCAN-D4": 9.05, "B2GP-PLYP-D3(BJ)": 9.11, "CCSD(T)": 9.19}], "agreement": {"margin": 0.05, "all methods": {"on_each_member's_sign": {"agree": 4, "disagree": 0}, "on_each_pair's_order": {"agree": 6, "disagree": 0}}, "PBE0-D3(BJ) against ωB97M-V": {"on_each_member's_sign": {"agree": 4, "disagree": 0}, "on_each_pair's_order": {"agree": 6, "disagree": 0}, "mean_difference": -0.122, "mean_absolute_difference_as_percent_of_the_mean_size": 1.2, "mean_absolute_difference_in_changes_between_members_as_percent_of_their_mean_size": 4.6}, "r²SCAN-D4 against ωB97M-V": {"on_each_member's_sign": {"agree": 4, "disagree": 0}, "on_each_pair's_order": {"agree": 6, "disagree": 0}, "mean_difference": -0.08, "mean_absolute_difference_as_percent_of_the_mean_size": 0.8, "mean_absolute_difference_in_changes_between_members_as_percent_of_their_mean_size": 8.2}, "B2GP-PLYP-D3(BJ) against ωB97M-V": {"on_each_member's_sign": {"agree": 4, "disagree": 0}, "on_each_pair's_order": {"agree": 6, "disagree": 0}, "mean_difference": 0.005, "mean_absolute_difference_as_percent_of_the_mean_size": 0.5, "mean_absolute_difference_in_changes_between_members_as_percent_of_their_mean_size": 13.7}, "CCSD(T) against ωB97M-V": {"on_each_member's_sign": {"agree": 4, "disagree": 0}, "on_each_pair's_order": {"agree": 6, "disagree": 0}, "mean_difference": 0.105, "mean_absolute_difference_as_percent_of_the_mean_size": 1.1, "mean_absolute_difference_in_changes_between_members_as_percent_of_their_mean_size": 20.2}}}, {"quantity": "the threshold at 0 K of dissociative attachment, with the electron on what remains, in eV", "methods_and_checks": ["A threshold is the least energy that an electron has to bring for the parts at rest, with no barrier or resonance calculated, and a negative one means that the step gives out energy. Single points in PySCF, in a triple-zeta basis with diffuse functions (quadruple zeta for CCSD(T)), on ωB97X-D3(BJ) structures, with a shared spin–orbit shift and, unless the value is vertical, zero-point energy. A member may never have been made. Each ion has the lowest form that any start reached. Other isomers weren't searched for, and may lie lower. Thresholds of attachment aren't checked against measurements."], "members": [{"member": "e⁻ + TiCp(NH2)2 → TiCp(NH2)⁻ + NH2", "note": "The methods disagree on the spin of TiCp(NH2)⁻: the quartet is lower in PBE0-D3(BJ) and r²SCAN-D4, by up to 0.16 eV. The relaxed TiCp(NH2)⁻ is taken as the doublet in every method. In ωB97M-V, TiCp(NH2)⁻ is a mixture of spins (⟨S²⟩ is 1.43, against 0.75 for a pure doublet), and no energy is corrected for that.", "ωB97M-V": 3.86, "PBE0-D3(BJ)": 3.78, "r²SCAN-D4": 3.77, "B2GP-PLYP-D3(BJ)": 4.01, "CCSD(T)": 4.01}, {"member": "e⁻ + ZrCp(NH2)2 → ZrCp(NH2)⁻ + NH2", "note": "The methods disagree on the spin of ZrCp(NH2)⁻: the quartet is lower in PBE0-D3(BJ) and r²SCAN-D4, by up to 0.07 eV. The relaxed ZrCp(NH2)⁻ is taken as the doublet in every method. In the reference determinant of CCSD(T), ZrCp(NH2)⁻ is a mixture of spins (⟨S²⟩ is 0.99, against 0.75 for a pure doublet), which makes CCSD(T) and B2GP-PLYP-D3(BJ) less sure.", "ωB97M-V": 4.01, "PBE0-D3(BJ)": 3.92, "r²SCAN-D4": 3.79, "B2GP-PLYP-D3(BJ)": 4.14, "CCSD(T)": 3.89}, {"member": "e⁻ + HfCp(NH2)2 → HfCp(NH2)⁻ + NH2", "note": "In the reference determinant of B2GP-PLYP-D3(BJ), HfCp(NH2)⁻ is a mixture of spins (⟨S²⟩ is 1.03, against 0.75 for a pure doublet), which makes B2GP-PLYP-D3(BJ) less sure.", "ωB97M-V": 4.13, "PBE0-D3(BJ)": 4.09, "r²SCAN-D4": 4.1, "B2GP-PLYP-D3(BJ)": 4.19, "CCSD(T)": 3.96}, {"member": "e⁻ + MoCp(NH2)2 → MoCp(NH2)⁻ + NH2", "note": "The doublet of MoCp(NH2)2 lies too close to its quartet to be sure of its spin. Its own record has more doubts.", "ωB97M-V": 2.81, "PBE0-D3(BJ)": 2.87, "r²SCAN-D4": 2.8, "B2GP-PLYP-D3(BJ)": 2.98, "CCSD(T)": 2.61}], "agreement": {"margin": 0.05, "all methods": {"on_each_member's_sign": {"agree": 4, "disagree": 0}, "on_each_pair's_order": {"agree": 3, "disagree": 1, "too_close_to_tell": 2}}, "PBE0-D3(BJ) against ωB97M-V": {"on_each_member's_sign": {"agree": 4, "disagree": 0}, "on_each_pair's_order": {"agree": 6, "disagree": 0}, "mean_difference": -0.0375, "mean_absolute_difference_as_percent_of_the_mean_size": 1.8, "mean_absolute_difference_in_changes_between_members_as_percent_of_their_mean_size": 11.9}, "r²SCAN-D4 against ωB97M-V": {"on_each_member's_sign": {"agree": 4, "disagree": 0}, "on_each_pair's_order": {"agree": 5, "disagree": 0, "too_close_to_tell": 1}, "mean_difference": -0.0875, "mean_absolute_difference_as_percent_of_the_mean_size": 2.4, "mean_absolute_difference_in_changes_between_members_as_percent_of_their_mean_size": 16.8}, "B2GP-PLYP-D3(BJ) against ωB97M-V": {"on_each_member's_sign": {"agree": 4, "disagree": 0}, "on_each_pair's_order": {"agree": 5, "disagree": 0, "too_close_to_tell": 1}, "mean_difference": 0.128, "mean_absolute_difference_as_percent_of_the_mean_size": 3.4, "mean_absolute_difference_in_changes_between_members_as_percent_of_their_mean_size": 8.5}, "CCSD(T) against ωB97M-V": {"on_each_member's_sign": {"agree": 4, "disagree": 0}, "on_each_pair's_order": {"agree": 4, "disagree": 1, "too_close_to_tell": 1}, "mean_difference": -0.085, "mean_absolute_difference_as_percent_of_the_mean_size": 4.3, "mean_absolute_difference_in_changes_between_members_as_percent_of_their_mean_size": 26.8}}}]}